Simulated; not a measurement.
{"formula": "SrTeSe2", "space_group": "Pm", "property": "Bader charges", "method": {"name": "r²SCAN+rVV10, with Bader's analysis of the density", "program": "our DFT code", "known_error": "In our tests on over 100 crystals, our DFT code's and VASP's mean charges of an element differed by 0.01 e in the median, and by about 0.3 e at most, in perchlorates, where our DFT code's match a calculation with all the electrons."}, "notes": ["Sites are numbered by element in the order of the structure's list, and are given only where an element's atoms differ by 0.05 e or more.", "A Bader charge is not an oxidation state: in a salt it's usually smaller, and in an alloy it also counts how the atoms share the space.", "Our own script averages the atoms' charges, and gives any maximum of the density on a bond between two like atoms of a non-metal or metalloid to those atoms.", "Electrons between the atoms, as in an electride, count as an atom's unless the density has a maximum there.", "The values leave out spin–orbit coupling."], "values": {"mean_charges_e": {"Sr": 1.53, "Te": 0.21, "Se": -0.87}, "charges_of_unlike_sites_e": {"Se1": -0.77, "Se2": -0.97}, "mean_basin_volumes_Å3": {"Sr": 19.9, "Te": 30.9, "Se": 33.1}}, "structure": {"cell": {"a": 4.194, "b": 5.003, "c": 5.807, "beta": 106.06}, "sites": [["Sr", "1a", 0, 0, 0], ["Te", "1b", 0.4543, 0.5, 0.4323], ["Se", "1a", 0.6904, 0, 0.4419], ["Se", "1b", 0.4678, 0.5, 0.9194]], "relaxed_in": "r²SCAN+rVV10", "starting_structure": "a calculated one from the Alexandria database"}, "ground_state": {"method": "r²SCAN+rVV10", "program": "our DFT code", "energy_above_hull_meV_per_atom": 94, "magnetic_order": "none"}, "run_times": {"this_property": ["Our DFT code, r²SCAN+rVV10 single point with Bader charges (4 atoms, 1,728 k-points): 23 s on 16 vCPUs (Intel Xeon)."]}}